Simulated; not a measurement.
{"formula": "Ba2InZrS5", "space_group": "Cmc2_1", "property": "band gap", "method": {"name": "HSE06, without phonons or spin–orbit coupling", "program": "dft", "known_error": "We have no test on such magnets, and in our tests on 44 magnetic insulators of 3d metals HSE06 missed the measured gap by 0.7 eV on average."}, "notes": ["Whether the gap is direct is judged in the zone of the magnetic cell, which is twice as large as the crystal's primitive cell and folds its bands.", "HSE06 with spin–orbit coupling isn't set up here for magnets.", "Spin–orbit coupling, which is left out, may change this gap.", "The remaining notes are on the crystal's structure and ground state.", "r²SCAN+rVV10 can give a metal moments that are too large, or that the real one lacks, and can choose the wrong order."], "structure": {"cell": {"a": 4.068, "b": 17.717, "c": 12.758}, "sites": [["Ba", "4a", 0, 0.1165, 0], ["Ba", "4a", 0, 0.1408, 0.3851], ["In", "4a", 0, 0.4532, 0.2435], ["Zr", "4a", 0, 0.2146, 0.6721], ["S", "4a", 0, 0.0549, 0.6334], ["S", "4a", 0, 0.2889, 0.0424], ["S", "4a", 0, 0.3145, 0.3112], ["S", "4a", 0, 0.3537, 0.6866], ["S", "4a", 0, 0.4926, 0.9157]], "relaxed_in": "r²SCAN+rVV10", "starting_structure": "a calculated one from the Alexandria database"}, "values": {"band_gap_eV": 0.14, "gap_type": "indirect", "least_direct_gap_eV": 0.46, "band_gap_with_spin_orbit_eV": null, "sizes_of_the_largest_moments_within_atomic_spheres_μB": {"Zr": 0.39}}, "ground_state": {"method": "r²SCAN+rVV10", "program": "dft", "energy_above_hull_meV_per_atom": 87, "band_gap_eV": 0.0, "magnetic_order": "antiferromagnetic"}, "run_times": {"this_property": ["HSE06 single point with band energies, 2 runs (36 atoms, 6 k-points, spin-polarised): 1.9 min (bands at 9 k-points) and 1.9 min (bands at 5 k-points) on 32 vCPUs (AMD EPYC)."]}}